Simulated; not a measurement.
{"series": "Guests put into the same voids of amorphous Ta₅₀N₃₂O₁₈, in which only the guest changes", "guest": "Al", "host": "amorphous Ta₅₀N₃₂O₁₈", "what": "One extra Al atom, put in turn into each cell's roomiest void and the roomiest that lies 4.5 Å or more from that, and the lowest way that was found out of the place in which it comes to rest. That can be the site of a host atom, which it has pushed away. These are single hops, often uphill or with neighbours moving too, and not a path across the film.", "method": "Plane-wave PAW DFT in our DFT code, in neutral cells at the host's own lattice, with a Gaussian smearing of 0.1 eV and no vibrational terms. r²SCAN relaxed the atoms to about 0.025 eV/Å, and ran climbing-image elastic bands to 0.06, at the one k-point (¼, ¼, ¼) and without the program's default test that a top has only one unstable direction. Its energies are single points with a search for lower electronic states, on a shifted 2×2×2 mesh, with a smooth cutoff centred on 540 eV, and are extrapolated to no smearing. PBEsol and RPBE have the same structures, scaled to the host's volume in that functional, with no relaxation or search of their own, so a very low barrier can come out negative. They start from r²SCAN's state, or for a foreign guest from V to Ni afresh, with a moment on it.", "search": "The learned potential PET-MAD-S 1.6 let the guest fall, up to six times, to any lower state that it found within 2 Å or behind a barrier under 0.3 eV. It then pulled it in up to 16 directions until it rested in a well 2 Å or more away, and relaxed up to six of those paths. r²SCAN ran up to four of the lowest. From r²SCAN's start, another learned potential then made bands to up to 32 points around the guest, and r²SCAN ran up to three of the lowest. Where r²SCAN met a lower start, both searches proposed again from there, for up to six rounds in all. r²SCAN's lowest band from the last start that moves the guest 1.8 Å or more is given, with any that ends in a well preferred. In 1 of the voids a like guest's result pointed to a much lower path or site, so its path, or its whole structure with this guest in its place, was tried too, with more rounds from any lower start. ", "definitions": "The solution energy is the cell's with the guest, less the host's and that of an atom of the guest's element. Where the host relaxed to a lower state once the guest was taken out, that state is the reference (host_settled_by_eV). The barrier is the path's top over its start, and the top over the element is the sum of those two. Any settling of the glass along the path counts in its top and end. An element's reference is its crystal, relaxed in each functional: face-centred cubic Al. A rate is (kT/h) exp(−barrier/kT), with that prefactor assumed, for a guest that is already at the start. It ignores the hop back, and so is no rate of diffusion. Neighbours lie within 0.45 Å of the sum of the two covalent radii. Charges and volumes are Bader's, and are null where the program warned of unstable basins at or beside the guest, and for Be, whose charges proved erratic. Moments are Hirshfeld's, and in a host that is otherwise no magnet a small one on the cell alone may be an artefact. atoms_near lists those within 3.6 Å of the guest, by their x, y and z from it in Å. band is at the one k-point, and gives each image's distance of the guest from its start in Å, and its energy in eV. Of the other bands, an unfinished one was usually stopped as too high, so its top is no saddle, and one to no well ends under 0.05 eV below its top. band's_warnings are the program's own codes. estimated_change_at_a_relaxed_volume_eV comes from the pressures and the bulk modulus, and isn't included in any value.", "lab_check": "This missed its check. It rests on three loose measurements of Cu's activation energy, with a mark of 25% on average. The last probably includes the energy of solution, and our mean top over the element is 58% under it. We found no value that we could use for amorphous Ta–N, Ta–Si–N, Ti–Si–N, W–N or a carbide. In 32 scored cases in metallic glasses the same barrier was on average 53% off, and too low in all. So these single hops' barriers and rates shouldn't be taken for those of long-range diffusion. No solution energy was checked.", "known_errors": "Sites differ, so in nitrides and carbides a case's mean solution energy has a standard error of about 0.24 eV (34% of its typical size), and its mean barrier one of 0.23 eV (18%). In other hosts those are 0.16 eV (26%) and 0.18 eV (16%). A missed path leaves a barrier too high, and a missed site leaves a solution energy too high and usually its barrier too low. A settling of the glass that no run exposed counts as binding, and leaves a solution energy too low. The later rounds of the search lowered the first round's top by over 0.1 eV in 161 of 791 voids. In 5% of hops the motion across the top is chiefly the host's, so the barrier of the guest's own step may differ. In 15 cases, a search twice as hard from another seed moved 90 solution energies by a mean of 0.24 eV (31% of their mean size): 22 down and 14 up by over 0.1 eV, and at worst by 2.0. It moved 88 barriers by a mean of 0.29 eV (22% of their mean size): 22 down and 24 up by over 0.1 eV, and at worst by 2.5. It moved those 15 cases' mean barriers by a mean of 0.16 eV (12% of their mean size). Going from the one k-point to the mesh moved 1309 barriers of voids and vacancies by a mean of 0.05 eV (5% of their mean size), and a 3×3×3 mesh then moved 16 voids' barriers by a mean of 0.02 eV (1% of their mean size). VASP's r²SCAN, on the same structures, differed from 23 barriers by a mean of 0.005 eV (0.5% of their mean size). The test of a top's order left 13 voids' barriers unchanged, 12 of them in metallic glasses. Three more, in trial cells of nitrides, gave no comparison, as the repeat found a lower start. No larger cell was tried.", "the_host": {"cells": "3 periodic cells with no surface, chosen from four or five for a low energy and no strong Bragg peak, though so small a cell can be partly ordered or demixed. Learned potentials quenched them from the melt (NEP89, under 1 GPa, at about 100 and 600 K/ps; PET-MAD-S 1.6 at about 300 K/ps), with springs to keep hot anions from pairing. The learned PET-MAD-S 1.6 annealed each briefly and kept whichever of 410 or more local disturbances, swaps of unlike atoms among them, lowered it, and r²SCAN relaxed it to about zero stress. Such a glass can still settle further, and a deposited film can be more porous, less pure or crystalline.", "atoms_in_a_cell": {"N": 36, "O": 20, "Ta": 56}, "in_r²SCAN_without_spin": {"density_g_cm3": 13.16, "one_cell's_rough_bulk_modulus_GPa": 230, "states_at_the_Fermi_level_per_eV_and_atom": 0.28, "mean_Bader_charges_e": {"N": -1.71, "O": -1.29, "Ta": 1.56}}}, "over_the_voids": {"solution_energy_eV": {"count": 6, "mean": {"r²SCAN": -0.21, "PBEsol": -0.23, "RPBE": 0.32}, "r²SCAN's_range": [-1.85, 1.44], "r²SCAN's_standard_error": 0.5, "methods'_agreement_beyond_0.05_eV": {"on_each_member's_sign": {"agree": 6, "disagree": 0}, "on_each_pair's_order": {"agree": 14, "disagree": 0, "too_close_to_tell": 1}}}, "barrier_eV": {"count": 6, "mean": {"r²SCAN": 0.97, "PBEsol": 0.85, "RPBE": 0.77}, "r²SCAN's_range": [0.49, 1.59], "r²SCAN's_standard_error": 0.16, "methods'_agreement_beyond_0.05_eV": {"on_each_member's_sign": {"agree": 6, "disagree": 0}, "on_each_pair's_order": {"agree": 13, "disagree": 1, "too_close_to_tell": 1}}}, "top_over_the_element_eV": {"count": 6, "mean": {"r²SCAN": 0.75, "PBEsol": 0.62, "RPBE": 1.09}, "r²SCAN's_range": [-0.26, 2.06], "r²SCAN's_standard_error": 0.36, "methods'_agreement_beyond_0.05_eV": {"on_each_member's_sign": {"agree": 4, "disagree": 1, "too_close_to_tell": 1}, "on_each_pair's_order": {"agree": 14, "disagree": 1}}}}, "voids": [{"cell": 1, "solution_energy_eV": {"r²SCAN": 0.41, "PBEsol": 0.37, "RPBE": 0.66}, "barrier_eV": {"r²SCAN": 0.91, "PBEsol": 0.6, "RPBE": 0.6}, "top_over_the_element_eV": {"r²SCAN": 1.32, "PBEsol": 0.96, "RPBE": 1.26}, "end_over_start_eV": {"r²SCAN": -0.16, "PBEsol": -0.46}, "log10_of_the_hop's_rate_per_s": {"100 °C": {"r²SCAN": 0.6, "PBEsol": 4.8, "RPBE": 4.8, "spread": 4.2}, "400 °C": {"r²SCAN": 6.4, "PBEsol": 8.7, "RPBE": 8.7, "spread": 2.3}}, "in_r²SCAN": {"start's_distance_from_the_void_Å": 0.2, "at_the_start": {"neighbours": {"N": {"count": 1, "shortest_Å": 1.99, "mean_Å": 1.99}, "O": {"count": 2, "shortest_Å": 1.84, "mean_Å": 1.87}, "Ta": {"count": 7, "shortest_Å": 2.74, "mean_Å": 2.92}}, "charge_e": 1.64, "volume_Å³": 7.5, "moment_μB": 0.0, "atoms_near": "O -0.95 -0.25 1.55; O 0.09 1.86 0.40; N -0.87 0.30 -1.77; O 0.98 -2.01 1.42; N -2.39 -1.23 -0.37; Ta -0.79 -1.90 -1.81; O 1.34 0.63 2.40; Ta 2.21 -1.73 -0.33; Ta -1.28 -2.34 1.03; Ta -0.56 2.41 -1.56; Ta 2.56 1.43 0.08; O 1.53 1.89 -1.70; Ta 0.92 0.24 -2.84; Ta -0.22 1.97 2.46; O 3.21 -0.30 0.73; Ta 0.27 -1.15 3.17; N 2.58 -0.63 -2.13; Ta -3.18 -0.12 1.37; Ta -3.10 0.26 -1.53; N -0.40 -3.53 -0.28"}, "host_atoms_displaced_over_1_Å_at_the_start": {}, "rise_in_the_cell's_pressure_on_insertion_GPa": 0.96, "estimated_change_at_a_relaxed_volume_eV": {"solution_energy": -0.02, "barrier": -0.14}, "at_the_top": {"neighbours": {"N": {"count": 2, "shortest_Å": 2.02, "mean_Å": 2.04}, "Ta": {"count": 7, "shortest_Å": 2.66, "mean_Å": 2.86}}, "charge_e": 1.48, "volume_Å³": 9.7, "moment_μB": 0.0, "atoms_near": "N 0.31 -0.60 -1.90; N -1.32 -0.96 1.27; Ta 0.87 -2.35 -0.92; Ta 0.96 2.55 -0.33; Ta -0.41 1.22 -2.47; O 0.52 -0.03 2.75; Ta 2.28 0.33 -1.60; Ta 0.25 -2.05 2.07; Ta -2.66 1.08 -0.65; Ta -1.61 0.61 2.67; O 1.75 2.21 1.60; N -2.16 2.12 1.17; Ta -2.46 -2.30 0.03; N -0.70 3.10 -1.49; N -1.04 -3.30 -0.97"}, "moving_most_across_the_top": "N, 2.1 Å from the guest", "at_the_end": {"neighbours": {"N": {"count": 1, "shortest_Å": 2.01, "mean_Å": 2.01}, "Ta": {"count": 8, "shortest_Å": 2.61, "mean_Å": 2.88}}, "charge_e": 0.98, "volume_Å³": 12.2, "moment_μB": 0.0}, "jump_Å": 2.09, "neighbours_left_behind": 5, "other_atoms_that_moved_over_1_Å": ["N 1.7", "N 1.5", "Ta 1.2"], "band": [[0.0, 0.0], [0.5, 0.61], [0.6, 0.65], [0.6, 0.15], [0.7, 0.37], [0.7, 0.03], [0.9, 0.42], [1.0, 0.56], [1.7, 0.43], [1.9, 0.84], [2.1, -0.24]], "other_bands'_tops_eV": ["0.84", "1.15", "1.15", "1.53 (unfinished)", "1.64 (unfinished)", "1.67 (unfinished)", "2.22 (unfinished)"], "moved_with_spin": false, "rise_in_the_cell's_pressure_from_start_to_top_GPa": 1.96}}, {"cell": 1, "solution_energy_eV": {"r²SCAN": -1.02, "PBEsol": -0.99, "RPBE": -0.42}, "barrier_eV": {"r²SCAN": 0.99, "PBEsol": 0.93, "RPBE": 0.88}, "top_over_the_element_eV": {"r²SCAN": -0.03, "PBEsol": -0.06, "RPBE": 0.46}, "end_over_start_eV": {"r²SCAN": -0.86, "PBEsol": -0.65, "RPBE": -0.95}, "log10_of_the_hop's_rate_per_s": {"100 °C": {"r²SCAN": -0.4, "PBEsol": 0.4, "RPBE": 1.0, "spread": 1.4}, "400 °C": {"r²SCAN": 5.8, "PBEsol": 6.2, "RPBE": 6.6, "spread": 0.8}}, "in_r²SCAN": {"start's_distance_from_the_void_Å": 1.4, "at_the_start": {"neighbours": {"O": {"count": 4, "shortest_Å": 1.81, "mean_Å": 1.85}, "Ta": {"count": 7, "shortest_Å": 2.74, "mean_Å": 3.08}}, "charge_e": 2.43, "volume_Å³": 4.0, "moment_μB": 0.0, "atoms_near": "O -0.17 1.54 -0.93; O 0.70 -1.68 0.08; O 1.53 0.55 0.90; O -1.11 -0.87 -1.28; Ta -1.71 0.26 2.13; O 1.00 -0.54 -2.62; Ta -0.61 -2.32 1.79; N -0.06 -0.58 2.94; Ta 0.31 -2.31 -1.88; Ta -2.30 1.85 -0.71; Ta -2.71 -1.58 -0.08; Ta 1.94 -0.69 2.61; Ta 0.28 1.54 -2.96; Ta 3.34 0.24 0.32; O 2.16 1.47 -2.20; O 0.74 3.09 1.64"}, "host_atoms_displaced_over_1_Å_at_the_start": {}, "rise_in_the_cell's_pressure_on_insertion_GPa": 0.2, "estimated_change_at_a_relaxed_volume_eV": {"solution_energy": 0.0, "barrier": -0.03}, "at_the_top": {"neighbours": {"O": {"count": 3, "shortest_Å": 1.68, "mean_Å": 1.72}, "Ta": {"count": 3, "shortest_Å": 2.76, "mean_Å": 3.04}}, "charge_e": 2.52, "volume_Å³": 4.4, "moment_μB": 0.0, "atoms_near": "O 1.36 -0.92 0.35; O -0.40 1.52 0.72; O -0.96 0.16 -1.46; O 1.35 1.77 -1.16; Ta -0.75 2.32 -1.29; N -1.04 -1.98 1.79; O 2.17 1.44 1.38; Ta 0.91 -2.41 1.65; O -0.28 -3.03 -0.68; O -2.17 0.43 2.33; O 1.04 -0.10 -3.08; Ta -2.82 -1.21 1.20; O 0.32 0.18 3.38; Ta 2.92 -1.80 -0.63; Ta 0.84 3.07 1.64"}, "moving_most_across_the_top": "the guest", "at_the_end": {"neighbours": {"O": {"count": 4, "shortest_Å": 1.69, "mean_Å": 1.73}, "Ta": {"count": 5, "shortest_Å": 2.84, "mean_Å": 3.11}}, "charge_e": 2.58, "volume_Å³": 3.3, "moment_μB": 0.0}, "jump_Å": 3.31, "neighbours_left_behind": 10, "other_atoms_that_moved_over_1_Å": [], "band": [[0.0, 0.0], [0.1, 0.41], [0.4, 0.53], [0.7, 0.45], [1.4, 0.57], [1.7, 0.45], [2.1, 0.99], [2.7, 0.26], [3.3, -0.49], [3.3], [3.3, -0.88]], "other_bands'_tops_eV": ["1.01", "1.12", "2.71 (unfinished)"], "moved_with_spin": false, "rise_in_the_cell's_pressure_from_start_to_top_GPa": 0.99}}, {"cell": 2, "doubts": ["Some of these results are doubtful; see the notes after them."], "solution_energy_eV": {"r²SCAN": -1.85, "PBEsol": -1.76, "RPBE": -1.09}, "barrier_eV": {"r²SCAN": 1.59, "PBEsol": 1.6, "RPBE": 1.11}, "top_over_the_element_eV": {"r²SCAN": -0.26, "PBEsol": -0.15, "RPBE": 0.02}, "end_over_start_eV": {"r²SCAN": 1.51, "PBEsol": 1.46, "RPBE": 1.06}, "log10_of_the_hop's_rate_per_s": {"100 °C": {"r²SCAN": -8.6, "PBEsol": -8.8, "RPBE": -2.1, "spread": 6.7}, "400 °C": {"r²SCAN": 1.2, "PBEsol": 1.1, "RPBE": 4.8, "spread": 3.7}}, "host_settled_by_eV": {"r²SCAN": 1.96}, "in_r²SCAN": {"start's_distance_from_the_void_Å": 0.8, "at_the_start": {"neighbours": {"O": {"count": 4, "shortest_Å": 1.77, "mean_Å": 1.8}, "Ta": {"count": 4, "shortest_Å": 3.09, "mean_Å": 3.24}}, "charge_e": 2.58, "volume_Å³": 3.5, "moment_μB": 0.0, "atoms_near": "O 1.46 0.10 1.00; O -1.16 0.85 1.08; O -0.36 -1.75 0.22; O -0.45 0.20 -1.75; O 1.53 1.96 -0.73; N 2.25 -0.49 -1.70; Ta 3.00 0.64 -0.38; O 0.17 -1.23 2.97; Ta -2.20 -2.30 0.59; Ta 0.44 2.11 -2.49; Ta -2.46 -0.41 -2.24; N -3.00 1.13 -1.03; N -0.87 3.18 -0.70; Ta 2.15 -1.21 2.30; O -2.00 -2.24 -1.57; O -2.53 -0.95 2.13; Ta -1.05 0.43 3.33; Ta -1.31 2.91 1.54"}, "host_atoms_displaced_over_1_Å_at_the_start": {"N": 4, "O": 5}, "rise_in_the_cell's_pressure_on_insertion_GPa": -0.12, "estimated_change_at_a_relaxed_volume_eV": {"solution_energy": -0.01, "barrier": 0.06}, "at_the_top": {"neighbours": {"N": {"count": 1, "shortest_Å": 1.8, "mean_Å": 1.8}, "O": {"count": 3, "shortest_Å": 1.76, "mean_Å": 1.77}, "Ta": {"count": 5, "shortest_Å": 2.77, "mean_Å": 3.08}}, "charge_e": 2.55, "volume_Å³": 3.5, "moment_μB": 0.0, "atoms_near": "O -0.50 1.60 -0.55; O -0.32 -0.63 1.62; O -1.49 -0.78 -0.62; N 1.79 0.02 -0.22; Ta -2.38 0.97 -1.04; O 0.00 -0.52 -2.80; Ta 0.79 -2.49 1.29; Ta 2.09 0.56 -2.16; N 0.11 -2.87 -1.09; O 1.79 1.46 2.21; Ta -2.04 -1.24 2.30; Ta 2.84 1.66 0.46; O -3.24 0.03 1.14; Ta -1.90 -2.92 -0.58; O -1.17 2.21 2.54; Ta 0.53 3.37 -1.14"}, "moving_most_across_the_top": "the guest", "at_the_end": {"neighbours": {"N": {"count": 1, "shortest_Å": 1.88, "mean_Å": 1.88}, "O": {"count": 4, "shortest_Å": 1.8, "mean_Å": 1.89}, "Ta": {"count": 4, "shortest_Å": 2.78, "mean_Å": 2.96}}, "charge_e": 2.57, "volume_Å³": 3.3, "moment_μB": 0.0}, "jump_Å": 2.48, "neighbours_left_behind": 5, "other_atoms_that_moved_over_1_Å": ["N 1.0"], "band": [[0.0, 0.0], [0.0, 0.15], [0.1, 0.67], [0.3, 0.87], [0.6, 1.24], [1.2, 1.47], [1.7, 1.4], [1.8, 1.58], [2.5, 1.45]], "other_bands'_tops_eV": ["3.86", "2.15 (to no well)", "2.17 (unfinished)", "3.88 (unfinished)", "5.34 (unfinished)"], "proposed_paths_that_gave_no_band": 1, "moved_with_spin": false, "rise_in_the_cell's_pressure_from_start_to_top_GPa": 1.45}, "notes_on_the_results": {"doubts": ["The host settled by 2.0 eV around this guest, so its cell is no longer quite the one that other guests met."]}}, {"cell": 2, "solution_energy_eV": {"r²SCAN": 1.44, "PBEsol": 1.31, "RPBE": 1.64}, "barrier_eV": {"r²SCAN": 0.62, "PBEsol": 0.65, "RPBE": 0.58}, "top_over_the_element_eV": {"r²SCAN": 2.06, "PBEsol": 1.96, "RPBE": 2.22}, "end_over_start_eV": {"r²SCAN": -1.06, "PBEsol": -1.18, "RPBE": -1.03}, "log10_of_the_hop's_rate_per_s": {"100 °C": {"r²SCAN": 4.6, "PBEsol": 4.1, "RPBE": 5.1, "spread": 1.0}, "400 °C": {"r²SCAN": 8.5, "PBEsol": 8.3, "RPBE": 8.8, "spread": 0.5}}, "in_r²SCAN": {"start's_distance_from_the_void_Å": 0.7, "at_the_start": {"neighbours": {"N": {"count": 1, "shortest_Å": 1.85, "mean_Å": 1.85}, "O": {"count": 3, "shortest_Å": 1.76, "mean_Å": 1.79}, "Ta": {"count": 7, "shortest_Å": 2.69, "mean_Å": 2.91}}, "charge_e": 2.48, "volume_Å³": 3.6, "moment_μB": 0.0, "atoms_near": "O -0.49 -1.58 0.59; O 1.41 -0.49 -1.00; O 0.99 0.14 1.53; N -0.49 1.60 -0.80; Ta -2.44 0.76 -0.84; Ta 1.52 1.72 -1.47; Ta -1.92 -1.93 -0.81; Ta 1.04 -2.68 -0.19; O -2.80 -0.42 0.93; Ta 0.48 -0.82 -2.84; N 1.44 2.47 0.94; Ta 0.04 -1.58 2.57; Ta 0.43 1.78 2.66; O -1.18 0.07 3.06; N -1.08 2.83 1.73; Ta 3.04 1.18 1.34; Ta 0.02 3.57 -0.17; Ta -0.71 1.85 -2.98"}, "host_atoms_displaced_over_1_Å_at_the_start": {}, "rise_in_the_cell's_pressure_on_insertion_GPa": 1.31, "estimated_change_at_a_relaxed_volume_eV": {"solution_energy": -0.04, "barrier": -0.01}, "at_the_top": {"neighbours": {"N": {"count": 1, "shortest_Å": 1.81, "mean_Å": 1.81}, "O": {"count": 2, "shortest_Å": 1.73, "mean_Å": 1.76}, "Ta": {"count": 6, "shortest_Å": 2.56, "mean_Å": 2.74}}, "charge_e": 2.13, "volume_Å³": 4.9, "moment_μB": 0.0, "atoms_near": "O -0.26 -1.28 1.14; O 1.68 -0.40 -0.46; N -0.39 1.75 -0.23; Ta -2.38 0.90 -0.27; Ta -1.85 -1.83 -0.13; Ta 1.66 1.86 -0.88; Ta 0.81 -0.68 -2.44; O 1.44 0.21 2.40; Ta 1.15 -2.55 0.36; O -2.70 -0.34 1.48; Ta -0.56 1.94 -2.42; N 1.57 2.53 1.45; Ta 0.20 -1.45 3.09; N -1.09 0.12 -3.30"}, "moving_most_across_the_top": "the guest", "at_the_end": {"neighbours": {"N": {"count": 1, "shortest_Å": 2.0, "mean_Å": 2.0}, "Ta": {"count": 9, "shortest_Å": 2.55, "mean_Å": 2.86}}, "charge_e": null, "moment_μB": 0.0}, "jump_Å": 2.88, "neighbours_left_behind": 8, "other_atoms_that_moved_over_1_Å": ["Ta 1.2"], "band": [[0.0, 0.0], [0.6, 0.61], [1.0, 0.48], [1.2, 0.12], [1.3, 0.14], [1.4, 0.24], [1.9, -0.35], [2.4, -0.45], [2.5, -0.64], [2.8, -1.13], [2.9, -1.16]], "other_bands'_tops_eV": ["0.61", "0.96 (unfinished)", "1.00 (unfinished)", "1.00 (unfinished)"], "moved_with_spin": false, "rise_in_the_cell's_pressure_from_start_to_top_GPa": 0.1}}, {"cell": 3, "solution_energy_eV": {"r²SCAN": -0.83, "PBEsol": -0.7, "RPBE": -0.18}, "barrier_eV": {"r²SCAN": 1.2, "PBEsol": 0.99, "RPBE": 1.1}, "top_over_the_element_eV": {"r²SCAN": 0.37, "PBEsol": 0.29, "RPBE": 0.92}, "end_over_start_eV": {"r²SCAN": 0.99, "PBEsol": 0.97, "RPBE": 1.01}, "log10_of_the_hop's_rate_per_s": {"100 °C": {"r²SCAN": -3.3, "PBEsol": -0.4, "RPBE": -2.0, "spread": 2.9}, "400 °C": {"r²SCAN": 4.2, "PBEsol": 5.8, "RPBE": 4.9, "spread": 1.6}}, "in_r²SCAN": {"start's_distance_from_the_void_Å": 2.2, "at_the_start": {"neighbours": {"N": {"count": 2, "shortest_Å": 1.88, "mean_Å": 1.9}, "O": {"count": 2, "shortest_Å": 1.72, "mean_Å": 1.8}, "Ta": {"count": 4, "shortest_Å": 2.69, "mean_Å": 3.03}}, "charge_e": 2.53, "volume_Å³": 3.8, "moment_μB": 0.0, "atoms_near": "O 0.26 -1.29 -1.12; O 1.75 0.50 0.41; N -0.89 0.05 1.66; N -1.26 1.13 -0.91; Ta 0.77 1.71 1.93; O 1.39 0.89 -2.23; Ta -2.46 1.41 0.86; Ta -0.39 1.31 -2.84; N 0.91 3.04 0.04; Ta 1.96 -1.16 -2.39; Ta -1.29 -2.03 -2.40; Ta -0.97 3.35 -0.54; N -3.00 -1.57 -1.14"}, "host_atoms_displaced_over_1_Å_at_the_start": {}, "estimated_change_at_a_relaxed_volume_eV": {"solution_energy": 0.0, "barrier": -0.01}, "at_the_top": {"neighbours": {"N": {"count": 1, "shortest_Å": 1.93, "mean_Å": 1.93}, "O": {"count": 1, "shortest_Å": 1.82, "mean_Å": 1.82}, "Ta": {"count": 3, "shortest_Å": 3.02, "mean_Å": 3.18}}, "charge_e": 1.61, "volume_Å³": 12.6, "moment_μB": 0.0, "atoms_near": "O -0.15 0.41 -1.77; N -1.05 1.21 1.08; O 1.78 1.94 0.02; O -1.53 -2.15 -0.24; Ta 1.31 -2.57 -0.89; O -1.40 -1.41 2.43; Ta 0.33 2.94 1.20; O -0.15 -2.10 -2.41; N 0.67 -3.07 1.01; Ta 1.70 0.27 -2.85; N 2.59 -1.20 -1.83; Ta -1.65 -0.76 -2.88; N -1.76 2.61 -1.59; Ta -2.39 0.38 2.57; O 2.12 1.47 2.43; Ta -2.49 2.58 0.28"}, "moving_most_across_the_top": "the guest", "at_the_end": {"neighbours": {"N": {"count": 2, "shortest_Å": 1.86, "mean_Å": 1.88}, "O": {"count": 2, "shortest_Å": 1.86, "mean_Å": 1.87}, "Ta": {"count": 3, "shortest_Å": 2.85, "mean_Å": 3.04}}, "charge_e": 2.49, "volume_Å³": 4.8, "moment_μB": 0.0}, "jump_Å": 2.41, "neighbours_left_behind": 7, "other_atoms_that_moved_over_1_Å": [], "band": [[0.0, 0.0], [0.0, 0.2], [0.5, 0.8], [1.1, 1.08], [1.4, 1.21], [1.8, 0.7], [2.0, 0.51], [2.1, 0.7], [2.0, 0.46], [2.4, 0.95]], "band's_warnings": ["neb_end_point"], "other_bands'_tops_eV": ["1.50", "2.42 (unfinished)", "2.98 (unfinished)", "4.03 (unfinished)", "1.38 (unfinished)"], "moved_with_spin": false, "rise_in_the_cell's_pressure_from_start_to_top_GPa": -0.53}}, {"cell": 3, "solution_energy_eV": {"r²SCAN": 0.57, "PBEsol": 0.39, "RPBE": 1.31}, "barrier_eV": {"r²SCAN": 0.49, "PBEsol": 0.31, "RPBE": 0.36}, "top_over_the_element_eV": {"r²SCAN": 1.06, "PBEsol": 0.7, "RPBE": 1.67}, "end_over_start_eV": {"r²SCAN": 0.03, "PBEsol": 0.07}, "log10_of_the_hop's_rate_per_s": {"100 °C": {"r²SCAN": 6.2, "PBEsol": 8.7, "RPBE": 8.1, "spread": 2.5}, "400 °C": {"r²SCAN": 9.5, "PBEsol": 10.8, "RPBE": 10.5, "spread": 1.3}}, "in_r²SCAN": {"start's_distance_from_the_void_Å": 2.9, "at_the_start": {"neighbours": {"N": {"count": 3, "shortest_Å": 1.94, "mean_Å": 2.01}, "O": {"count": 2, "shortest_Å": 1.89, "mean_Å": 1.89}, "Ta": {"count": 5, "shortest_Å": 2.73, "mean_Å": 2.98}}, "charge_e": 2.54, "volume_Å³": 3.8, "moment_μB": 0.0, "atoms_near": "O 1.67 0.13 -0.87; O 1.17 -0.47 1.41; N -0.37 1.90 -0.12; N -1.13 0.03 -1.70; N -1.46 -0.94 1.07; Ta 0.42 1.62 -2.15; Ta -2.54 -1.07 -0.78; Ta -0.24 -0.87 2.88; Ta 2.98 0.40 0.79; O 1.80 2.09 1.53; Ta -1.77 2.21 1.50; N -0.46 1.41 2.91; O 1.01 -3.10 0.22; O -1.59 -2.90 -0.80; Ta -0.97 -3.09 1.18; Ta 1.05 3.40 0.17"}, "host_atoms_displaced_over_1_Å_at_the_start": {"O": 1}, "rise_in_the_cell's_pressure_on_insertion_GPa": -1.22, "estimated_change_at_a_relaxed_volume_eV": {"solution_energy": -0.03, "barrier": 0.01}, "at_the_top": {"neighbours": {"N": {"count": 2, "shortest_Å": 1.88, "mean_Å": 1.97}, "O": {"count": 2, "shortest_Å": 1.83, "mean_Å": 1.85}, "Ta": {"count": 6, "shortest_Å": 2.85, "mean_Å": 3.05}}, "charge_e": 2.54, "volume_Å³": 3.9, "moment_μB": 0.0, "atoms_near": "O 1.04 -0.84 1.24; N -0.74 1.63 -0.58; O 1.56 -0.22 -1.03; N -1.61 -1.11 0.63; O 1.48 1.58 0.94; N -1.58 -0.17 -2.30; N -0.83 1.12 2.42; Ta -0.55 -1.17 2.54; Ta 2.87 -0.14 0.53; Ta -0.11 1.32 -2.62; Ta -2.17 1.96 1.10; Ta 0.71 3.10 -0.27; Ta -2.78 -1.28 -1.17; O 0.70 -3.40 -0.15"}, "moving_most_across_the_top": "the guest", "at_the_end": {"neighbours": {"N": {"count": 1, "shortest_Å": 1.91, "mean_Å": 1.91}, "O": {"count": 2, "shortest_Å": 1.78, "mean_Å": 1.86}, "Ta": {"count": 8, "shortest_Å": 2.58, "mean_Å": 2.96}}, "charge_e": 2.19, "volume_Å³": 5.0, "moment_μB": 0.0}, "jump_Å": 2.78, "neighbours_left_behind": 6, "other_atoms_that_moved_over_1_Å": ["O 1.1"], "band": [[0.0, 0.0], [0.1, 0.12], [0.6], [1.1, 0.09], [1.4, -0.23], [1.5, -0.24], [1.6, -0.08], [1.8, -0.17], [2.1, -0.26], [2.2, -0.25], [2.8, -0.1]], "band's_warnings": ["neb_end_point"], "other_bands'_tops_eV": ["0.38", "1.07 (unfinished)", "1.11 (unfinished)"], "moved_with_spin": false, "rise_in_the_cell's_pressure_from_start_to_top_GPa": 0.13}}], "run_times": ["a search for paths on the learned potential PET-MAD-S 1.6 (113 atoms): 3,739 s on 16 vCPUs (AMD EPYC).", "r²SCAN relaxations and elastic bands in our DFT code, for a guest in a void, 16 runs (113 atoms): 41 to 202 s each on one H200.", "searches for saddles and their ends with a learned potential, and not DFT, 9 runs (113 atoms): 53 to 207 s each on one shared H100.", "r²SCAN relaxations and elastic bands in our DFT code, for a guest in a void, 2 runs (113 atoms): 57 s each on one H100.", "searches for lower electronic states, and single points in r²SCAN, PBEsol and RPBE, in our DFT code, 2 runs (112 to 113 atoms): 52 to 131 s each on one H100.", "searches for lower electronic states, and single points in r²SCAN, PBEsol and RPBE, in our DFT code, 8 runs (112 to 113 atoms): 44 to 170 s each on one H200.", "a search for paths on the learned potential PET-MAD-S 1.6 (113 atoms): 2,738 s on 4 vCPUs (AMD EPYC).", "r²SCAN relaxation of an element's crystal in our DFT code (1 atoms): 13 s on 8 vCPUs (AMD EPYC).", "PBEsol relaxation of an element's crystal in our DFT code (1 atoms): 9 s on 8 vCPUs (AMD EPYC).", "RPBE relaxation of an element's crystal in our DFT code (1 atoms): 11 s on 8 vCPUs (AMD EPYC)."]}